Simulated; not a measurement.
{"formula": "C14H11O4Rb", "space_group": "C2/c", "property": "spin–orbit splittings at the band edges", "method": {"name": "r²SCAN with spin–orbit coupling", "program": "dft", "known_error": "In our tests on 11 semiconductors with no atom heavier than tellurium, r²SCAN's split-off energies were typically 5% under the measured ones (in Carrier and Wei, arXiv:cond-mat/0403409), while its gaps are usually too narrow, and its spin splittings have had only one test against measurement (Sakano et al., arXiv:1205.3005)."}, "notes": ["The bands, and so the gap, were made self-consistent with spin–orbit coupling, with no atom moved.", "The crystal has an inversion, which with time reversal keeps every level twofold, so no band's spins are split.", "Coordinates of k are in the reciprocal axes of the conventional cell.", "The remaining notes are on the crystal's structure and ground state.", "The gap in r²SCAN+rVV10 is typically 20 to 30% too narrow, by our tests."], "structure": {"cell": {"a": 28.891, "b": 3.753, "c": 11.281, "beta": 94.77}, "sites": [["Rb", "4e", 0, 0.4012, 0.25], ["H", "4a", 0, 0, 0], ["H", "8f", 0.1034, 0.0108, 0.7165], ["H", "8f", 0.1377, 0.3988, 0.8803], ["H", "8f", 0.183, 0.1144, 0.302], ["H", "8f", 0.218, 0.4677, 0.4668], ["H", "8f", 0.2406, 0.3856, 0.1777], ["C", "8f", 0.0687, 0.1028, 0.9858], ["C", "8f", 0.1159, 0.1843, 0.0423], ["C", "8f", 0.1284, 0.1079, 0.1617], ["C", "8f", 0.1483, 0.3377, 0.9724], ["C", "8f", 0.1733, 0.1793, 0.2096], ["C", "8f", 0.1929, 0.4116, 0.021], ["C", "8f", 0.2056, 0.3306, 0.1397], ["O", "8f", 0.0376, 0.0062, 0.0563], ["O", "8f", 0.0602, 0.1295, 0.8766]], "relaxed_in": "r²SCAN+rVV10", "starting_structure": "a measured one from the Crystallography Open Database"}, "values": {"r²SCAN_gap_without_the_coupling_eV": 3.73, "r²SCAN_gap_with_the_coupling_eV": 3.73, "valence_top_at": "zone-boundary point k = (1, 0, 0)", "conduction_bottom_at": "near k = (0.96, 0.49, 0)", "valence_spin_splitting_meV": 0, "valence_spin_splitting_coefficient_α_eV_Å": 0, "conduction_spin_splitting_meV": 0, "conduction_spin_splitting_coefficient_α_eV_Å": 0}, "ground_state": {"method": "r²SCAN+rVV10", "program": "dft", "energy_above_hull_meV_per_atom": 145, "magnetic_order": "none"}, "notes_on_the_results": {"notes": ["Without the coupling, neither edge is a threefold level that lies clear of the other bands, so no split-off energy is given.", "The remaining notes are on the crystal's structure and ground state.", "Its volume ends 5% smaller than in the measured structure from which it began. The calculation leaves out thermal and zero-point expansion."]}, "run_times": {"this_property": ["r²SCAN single point, 2 runs (60 atoms): 8 s (24 k-points) and 18 s (80 k-points) on 16 vCPUs (AMD EPYC).", "r²SCAN single point with band energies, 2 runs (60 atoms, 24 k-points): 11 s (bands at 18 k-points) and 19 s (bands at 63 k-points) on 16 vCPUs (AMD EPYC).", "r²SCAN+SOC single point with band energies (60 atoms, 24 k-points, with a search for the band edges over many further k-points): 35 s on 16 vCPUs (AMD EPYC).", "Together these used 24 vCPU-minutes."]}}